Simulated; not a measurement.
{"formula": "K6I3Br2Cl", "space_group": "C2/m", "property": "orbital make-up of the electronic states", "method": {"name": "r²SCAN+rVV10, with Löwdin's projections of the states", "program": "our DFT code", "known_error": "In our tests on 61 crystals, our DFT code and VASP agreed within 0.05 eV on a centre and 1 point on a share nine times in ten, but another choice of orbitals often changes a share by 10 to 60% of itself, and typically moves a centre by 0.1 eV, or by 0.3 for an early metal's d and 0.7 for a metal's p."}, "notes": ["Our DFT code projects the states on free atoms' orbitals, made orthogonal by Löwdin's method, and our own script averages over energy, so counts and shares are approximate.", "A shell's centre is the mean energy of the middle 80% of its filled states, over all its element's atoms, and its marks are the means around their 10% and 90% points. Its count includes its share of the bonds, so a formally empty shell has one too.", "Energies are from the valence-band top, and states are counted down to −17 eV. A shell may have gaps between its marks, so its centre is a mean and needn't be a level. Weight in a distant band can pull a mark far out, and the centre too.", "The shares of the highest filled and the lowest empty state are means over any states that are degenerate with them. Those within 0.3 eV can differ, since a flatter band nearby can outweigh that state.", "These states are calculated without spin–orbit coupling, which would split Br 4p and I 5p.", "The remaining notes are on the crystal's structure and ground state.", "The gap of a halide in r²SCAN+rVV10 is typically 25 to 35% too narrow, by our tests.", "With spin–orbit coupling a gap in r²SCAN+rVV10 is usually too narrow, so it needn't be nearer the real one than the gap without."], "caution": "Some of these results are doubtful; see the notes after them.", "values": {"filled_shells": {"K 3p": {"electrons_per_atom": 6.0, "centre_eV": -12.26, "lower_mark_eV": -12.4, "upper_mark_eV": -12.1}, "I 5p": {"electrons_per_atom": 5.7, "centre_eV": -0.58, "lower_mark_eV": -1.2, "upper_mark_eV": -0.2}, "Br 4p": {"electrons_per_atom": 5.8, "centre_eV": -1.32, "lower_mark_eV": -1.6, "upper_mark_eV": -0.9}, "Cl 3p": {"electrons_per_atom": 5.8, "centre_eV": -1.71, "lower_mark_eV": -1.8, "upper_mark_eV": -1.3}}, "shares_within_0.3_eV_of_the_valence_band_top_percent": {"I 5p": 98, "Br 4p": 1, "the rest": 1}, "shares_within_0.3_eV_of_the_conduction_band_bottom_percent": {"I 5p": 2, "Br 4p": 1, "the rest": 98}, "shares_of_the_highest_filled_state_percent": {"I 5p": 97, "Br 4p": 2, "the rest": 1}, "shares_of_the_lowest_empty_state_percent": {"the rest": 100}}, "structure": {"cell": {"a": 8.224, "b": 14.242, "c": 8.246, "beta": 109.43}, "sites": [["K", "4i", 0.2511, 0, 0.7292], ["K", "8j", 0.2382, 0.3373, 0.7268], ["I", "2a", 0, 0, 0], ["I", "4g", 0, 0.3306, 0], ["Br", "4h", 0, 0.1663, 0.5], ["Cl", "2d", 0, 0.5, 0.5]], "relaxed_in": "r²SCAN+rVV10", "starting_structure": "a calculated one from the Alexandria database"}, "ground_state": {"method": "r²SCAN+rVV10", "program": "our DFT code", "energy_above_hull_meV_per_atom": 11, "magnetic_order": "none"}, "notes_on_the_results": {"notes": ["The highest energy at which K 3p holds most of the states is −12.08 eV, and the next band begins 1.35 eV above that.", "The rest of the states lies in shells that aren't named, such as most elements' outer s, or in no orbital, as between the atoms. At the conduction-band bottom it is so large that the named shells are a poor description. Most metals' empty p shells aren't projected on, so their neighbours' counts and shares take in part of that weight."]}, "run_times": {"this_property": ["Our DFT code, r²SCAN+rVV10 single point with density of states (12 atoms, 4×4×4 k-mesh, 448-point k-mesh for the density of states): 47 s on 16 vCPUs (Intel Xeon)."]}}